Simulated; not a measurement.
{"formula": "Ti3Ir", "space_group": "Pm-3n", "property": "shifts of the vibrations at Γ with pressure", "method": {"name": "harmonic modes at Γ, from force constants by displacements in r²SCAN, in cells with 2% less and more volume, with the shape and atoms relaxed, in the same magnetic order", "program": "The DFT code, with our own scripts for the modes and their slopes", "known_error": "In our only test on a metal, Sb, the slope was nearly twice the measured one, while in 14 insulators without moments, half of 62 measured slopes, all under 10 cm⁻¹ per GPa, were met within 0.4."}, "notes": ["A Grüneisen parameter is −d ln ν/d ln V, and a slope is that times the frequency over the bulk modulus, both at zero pressure and 0 K.", "In our tests, two codes' Grüneisen parameters differed by up to 0.15 for lines above 170 cm⁻¹, and mostly by up to 0.4 for those from 90 to 150, and none under 90 was compared. For a line near 90 cm⁻¹ that pressure softens fast, they were −5.9 and −4.4.", "The magnetic order lowers the symmetry, and so splits some lines. Their means are given.", "The k-points can move a metal's low modes far: in our tests a denser mesh raised one by half in one metal, and made a large imaginary one real in another.", "The values leave out spin–orbit coupling."], "caution": "Some of these results are doubtful; see the notes after them.", "structure": {"cell": {"a": 5.004}, "sites": [["Ti", "6c", 0.25, 0, 0.5], ["Ir", "2a", 0, 0, 0]], "relaxed_in": "r²SCAN", "starting_structure": "a measured one from the Crystallography Open Database"}, "values": {"highest_mode_slope_cm-1_per_GPa": 1.6, "highest_mode_gruneisen_parameter": 0.85, "least_gruneisen_parameter_of_modes_from_50_cm-1": 0.85, "modes": [{"frequency_cm-1": 124, "symmetry": "T2u", "allowed_in": "neither Raman nor infrared", "gruneisen_parameter": 1.5, "slope_cm-1_per_GPa": 1.1, "kinetic_energy_and_motion": "Ir 99%"}, {"frequency_cm-1": 130, "symmetry": "T1g", "allowed_in": "neither Raman nor infrared", "gruneisen_parameter": 2.8, "slope_cm-1_per_GPa": 2.1, "kinetic_energy_and_motion": "Ti 100%"}, {"frequency_cm-1": 135, "symmetry": "T2g", "allowed_in": "Raman", "gruneisen_parameter": 2.6, "slope_cm-1_per_GPa": 2.0, "kinetic_energy_and_motion": "Ti 100%"}, {"frequency_cm-1": 164, "symmetry": "T1u", "allowed_in": "infrared", "gruneisen_parameter": 2.8, "slope_cm-1_per_GPa": 2.6, "kinetic_energy_and_motion": "Ti 61%, Ir 39%"}, {"frequency_cm-1": 186, "symmetry": "T1u", "allowed_in": "infrared", "gruneisen_parameter": 1.29, "slope_cm-1_per_GPa": 1.4, "kinetic_energy_and_motion": "Ti 97%"}, {"frequency_cm-1": 236, "symmetry": "T2u", "allowed_in": "neither Raman nor infrared", "gruneisen_parameter": 2.23, "slope_cm-1_per_GPa": 3.0, "kinetic_energy_and_motion": "Ti 99%"}, {"frequency_cm-1": 318, "symmetry": "Eg", "allowed_in": "Raman", "gruneisen_parameter": 1.46, "slope_cm-1_per_GPa": 2.6, "kinetic_energy_and_motion": "Ti 100%"}, {"frequency_cm-1": 325, "symmetry": "A2g", "allowed_in": "neither Raman nor infrared", "gruneisen_parameter": 0.85, "slope_cm-1_per_GPa": 1.6, "kinetic_energy_and_motion": "Ti 100%"}], "bulk_modulus_GPa": 176}, "ground_state": {"method": "r²SCAN", "program": "dft", "energy_above_hull_meV_per_atom": 0, "magnetic_order": "ferrimagnetic"}, "notes_on_the_results": {"notes": ["If it's really a metal, free electrons largely hide the infrared lines.", "In its harmonic spectrum, by frozen waves, a mode at Γ or on the zone's boundary is too soft, beside the calculation's noise, to be sure of its frequency or that it's real.", "The remaining notes are on the crystal's structure and ground state.", "DFT often gives a metal weak moments that the real one lacks, so this one's may not be real."]}, "run_times": {"this_property": ["r²SCAN relaxation in a fixed cell, 5 runs (8 atoms, 686 k-points, spin-polarised): from 10 s (1 step) to 19 s (3 steps) on 16 vCPUs (AMD EPYC), summing to 75 s.", "r²SCAN finite-difference Γ-point phonons with their ground state, 3 runs (8 atoms, 686 k-points, spin-polarised): 2.9 to 3.9 min each on 16 vCPUs (AMD EPYC), summing to 11 min.", "Together these used 3.2 vCPU-hours."]}}